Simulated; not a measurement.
{"formula": "ZrNI", "space_group": "Pmmn", "property": "relaxed structure and formation energy", "method": {"name": "r²SCAN+rVV10", "program": "dft", "known_error": "On layered crystals in our tests, it missed measured formation enthalpies by 0.08 eV per atom and volumes by 1.9% on average. Its competing phases and elements may have used any of our builds. Put on one zero, their energies agreed within 0.13 meV per atom in nine of ten, but about one magnetic run in fifty ended in another state."}, "notes": ["The values with spin–orbit coupling rest on a further run, with no atom moved. All the others leave it out.", "The hull is built from a list of measured and predicted phases of these elements, in the same method. Most of those were relaxed by a learned potential and then loosely by DFT, which in a few left the potential's cell as it was.", "In our tests the cohesive energies of 22 transition metals missed by 0.4 eV per atom on average, and a compound carries its elements' errors in proportion.", "The gap in r²SCAN+rVV10 is typically 20 to 30% too narrow, by our tests.", "With spin–orbit coupling a gap in r²SCAN+rVV10 is usually too narrow, so it needn't be nearer the real one than the gap without."], "caution": "Some of these results are doubtful; see the notes after them.", "structure": {"origin_choice": 2, "cell": {"a": 3.746, "b": 4.1, "c": 9.475}, "sites": [["Zr", "2a", 0.25, 0.25, 0.0902], ["N", "2b", 0.25, 0.75, 0.0246], ["I", "2b", 0.25, 0.75, 0.6668]], "relaxed_in": "r²SCAN+rVV10", "before_relaxation": {"source": "a calculated one from the Materials Project", "space_group": "Pmmn", "origin_choice": 2, "cell": {"a": 3.755, "b": 4.118, "c": 9.704}, "sites": [["Zr", "2a", 0.25, 0.25, 0.088], ["N", "2b", 0.25, 0.75, 0.024], ["I", "2b", 0.25, 0.75, 0.6739]]}}, "values": {"formation_energy_eV_per_atom": -1.667, "energy_above_hull_meV_per_atom": 0, "cohesive_energy_eV_per_atom": 5.74, "band_gap_eV": 1.66, "gap_is_direct": true, "least_direct_gap_eV": 1.66, "density_g_per_cm3": 5.3, "volume_Å3_per_atom": 24.26, "magnetic_order": "none", "formation_energy_with_spin_orbit_eV_per_atom": -1.659, "band_gap_with_spin_orbit_eV": 1.5, "least_direct_gap_with_spin_orbit_eV": 1.5, "dimensions_of_bonding": 2, "is_polar": false, "nearest_neighbours_Å": {"Zr–N": 2.14, "Zr–I": 2.97}, "neighbours": {"Zr": "4 N (2 at 2.14 and 2 at 2.17 Å) and 2 I at 2.97 Å", "N": "4 Zr (2 at 2.14 and 2 at 2.17 Å)", "I": "2 Zr at 2.97 Å (78° apart)"}, "shortest_distances_of_other_pairs_Å": {"Zr–Zr": 3.26}, "lowest_mixture_of_other_formulas": [{"formula": "Zr3N4", "space_group": "Pnma", "share_of_atoms": 0.583, "formation_energy_eV_per_atom": -1.877, "structure_is_from": "the Materials Project"}, {"formula": "ZrI4", "space_group": "P2/c", "share_of_atoms": 0.417, "formation_energy_eV_per_atom": -1.061, "structure_is_from": "the Materials Project"}], "energy_above_that_mixture_meV_per_atom": -130}, "measured": ["Measured: density 5.31 g/cm³ (FeOCl type, X-ray density, X-ray powder diffraction)."], "notes_on_the_results": {"notes": ["A learned potential took the relaxation's first steps, and DFT finished it. Its relaxation looked for no distortion of lower symmetry, except any that an order of spins or orbitals brings. A separate calculation of its harmonic phonons, in the same method, gave an imaginary mode. That may mean that the crystal would distort at 0 K. These values are for the structure as given.", "Through its 4 N and 2 I, Zr shares edges with 6 Zr, and corners with 2 Zr (Zr–N–Zr 146°).", "The strongest bonds, judged by their lengths, form layers, and the shortest contact between those is I–I at 4.21 Å.", "The formation energy is relative to ω-Zr (lower in r²SCAN+rVV10 than its usual form), N₂ molecules and solid I₂.", "Another structure of this formula, one from the Materials Project in space group R-3m, lies 13 meV per atom above the crystal.", "The relaxed crystal is itself among the listed phases, one from the Materials Project, and the Materials Project or the COD lists a sample in its space group.", "No moments survive from a start with parallel spins.", "The band gap is direct, at Γ."]}, "run_times": {"relaxation_and_ground_state": ["r²SCAN+rVV10 single point, 2 runs (6 atoms): 5 s (48 k-points) and 7 s (60 k-points, spin-polarised) on 4 vCPUs (AMD EPYC).", "r²SCAN+rVV10 relaxation (6 atoms, 60 k-points, 7 steps): 12 s on 4 vCPUs (AMD EPYC).", "r²SCAN+rVV10 relaxation (6 atoms, 252 k-points, 5 steps): 9 s on 16 vCPUs (AMD EPYC).", "r²SCAN+rVV10 single point with band energies, 2 runs (6 atoms, 60 k-points): 5 s (bands at 4 k-points) and 7 s (bands at 102 k-points) on 4 vCPUs (AMD EPYC).", "r²SCAN+rVV10+SOC single point with band energies (6 atoms, 48 k-points, bands at 13 k-points): 8 s on 4 vCPUs (AMD EPYC).", "r²SCAN+rVV10+SOC single point with band energies (6 atoms, 48 k-points, with a search for the band edges over many further k-points): 7 s on 16 vCPUs (AMD EPYC).", "Together these used 7.2 vCPU-minutes."]}}